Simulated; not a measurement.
{"formula": "Ba2PtZn6", "space_group": "P-3m1", "property": "Bader charges", "method": {"name": "r²SCAN, with Bader's analysis of the density", "program": "our DFT code", "known_error": "In our tests on over 100 crystals, our DFT code's and VASP's mean charges of an element differed by 0.01 e in the median, and by about 0.3 e at most, in perchlorates, where our DFT code's match a calculation with all the electrons."}, "notes": ["A Bader charge is not an oxidation state: in a salt it's usually smaller, and in an alloy it also counts how the atoms share the space.", "Our own script averages the atoms' charges, and gives any maximum of the density on a bond between two like atoms of a non-metal or metalloid to those atoms.", "Electrons between the atoms, as in an electride, count as an atom's unless the density has a maximum there.", "The values leave out spin–orbit coupling."], "structure": {"cell": {"a": 6.314, "c": 5.906}, "sites": [["Ba", "2d", "1/3", "2/3", 0.1665], ["Pt", "1a", 0, 0, 0], ["Zn", "6i", 0.1547, 0.8453, 0.6677]], "relaxed_in": "r²SCAN", "starting_structure": "a calculated one from the Alexandria database"}, "values": {"mean_charges_e": {"Ba": 1.19, "Pt": -1.33, "Zn": -0.17}, "mean_basin_volumes_Å3": {"Ba": 26.9, "Pt": 27.6, "Zn": 20.4}}, "ground_state": {"method": "r²SCAN", "program": "our DFT code", "energy_above_hull_meV_per_atom": 134, "magnetic_order": "none"}, "run_times": {"this_property": ["Our DFT code, r²SCAN single point with Bader charges (9 atoms, 486 k-points): 29 s on 4 vCPUs (Intel Xeon)."]}}